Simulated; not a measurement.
{"material": "monolayer MoS₂ on W(100)", "family": "contacts to monolayer semiconductors", "design": {"channel": "MoS2", "contact": "W", "face": "(100)"}, "system": "monolayer MoS₂ on W(100)", "channel": "MoS₂", "contact": "W", "contact_structure": "bcc", "contact_face": "(100)", "method": "One unstrained sheet on a slab of the contact, relaxed in r²SCAN+rVV10 by our DFT code, with 0.1 eV of Gaussian smearing, from a structure that the learned potential PET-MAD had chosen and relaxed. The free sheet's HSE06 band edges, with spin–orbit shifts from r²SCAN in VASP, are placed by the electrostatic potential at the sheet's innermost atoms. The values are the cells' weighted mean.", "check_against_measurements": {"summary": "Against published spectra of 18 monolayers on clean conductors (such as those of Bruix et al.), hole barriers were 0.20 eV off (root mean square, and 0.64 at worst), and the change from one channel to another 0.13 eV off, while three monolayer transistors' electron barriers (Xing et al. and Liu et al.) were 0.16 to 0.63 eV under the calculated ones. The change from one contact to another is much less sure: in those spectra it was 0.23 eV off, no better than predicting no change (0.20), and in devices, mostly of thicker flakes that were calculated as one sheet, it was 0.34 eV off against 0.42, a gain that rests on one laboratory's series, with only 5 of 14 large calculated changes measured at half their size or more. One more measured contact gave no result, as its relaxation didn't settle. A later comparison, with one spectrum each of MoSSe, WSSe, PtTe₂, phosphorene, arsenene and PbI₂ (such as that of Sakano et al.), was worse: their hole barriers were 0.38 eV off (0.73 for phosphorene), and a change of channel 0.41 eV, against 0.73 for predicting none. Beyond those, only the dichalcogenides of Mo and W, PtSe₂, InSe and GaSe were compared. The other properties, the metallic compounds and most of the other contacts weren't.", "properties": {"electron barrier": {"bar": "missed, with an error of 0.23 eV in a change of contact in spectra, against 0.20 for predicting no change, though it met the bar in devices and, over all the spectra, for a change of channel", "least_change_taken_as_resolved": "0.45 eV"}, "hole barrier": {"bar": "missed, with an error of 0.23 eV in a change of contact in spectra, against 0.20 for predicting no change, though it met the bar in devices and, over all the spectra, for a change of channel", "least_change_taken_as_resolved": "0.45 eV"}}, "failed": {"a barrier's change between two contacts, against spectra": "an error in a change of 0.23 eV, against a bar of 0.40 and 0.20 for predicting no change, though it beat that against devices"}}, "limits": "This is an ideal, clean and static contact to an undoped sheet, unlike a metal that is evaporated straight onto one. The free sheet's edges are moved rigidly, which leaves out the contact's screening of the gap and the mixing of their states. Barriers read from transistors can be far lower. Only Fe, Co and Ni have spin, and no charge density wave is looked for. The sheet can shift one thin slab's work function by up to about 0.3 eV.", "caution": "Some of these results are doubtful; see the notes after them.", "definitions": "The electron barrier is the sheet's conduction edge less the Fermi level, and the hole barrier the Fermi level less its valence edge. The spacing is between the two facing planes of atoms. The work of separation parts the two without letting either relax.", "free_sheet": {"lattice_A": [3.172, 3.172], "ionisation_energy_eV": 6.305, "electron_affinity_eV": 4.228}, "values": {"electron_barrier_eV": 0.781, "hole_barrier_eV": 1.296, "work_function_of_slab_underside_eV": 4.202, "vacuum_level_change_on_adding_sheet_eV": 0.645, "rigid_work_of_separation_J_per_m2": 2.668, "spacing_between_outer_planes_A": 1.964}, "cells": [{"contact_thickness": "6 planes", "contact_strains": [0.0035, -0.0068], "area_A2": 69.72, "weight": 0.5, "values": {"electron_barrier_eV": 0.792, "hole_barrier_eV": 1.286, "work_function_of_slab_underside_eV": 4.21, "vacuum_level_change_on_adding_sheet_eV": 0.643, "rigid_work_of_separation_J_per_m2": 2.684, "spacing_between_outer_planes_A": 1.959}, "largest_force_eV_per_A": 0.037, "structure_from_learned_potential": {"cell_A": [[3.172, 0.0, 0.0], [0.0, 21.978, 0.0], [0.0, 0.0, 27.239]], "symbols": ["Mo", "S", "S", "Mo", "S", "S", "Mo", "S", "S", "Mo", "S", "S", "Mo", "S", "S", "Mo", "S", "S", "Mo", "S", "S", "Mo", "S", "S", "W", "W", "W", "W", "W", "W", "W", "W", "W", "W", "W", "W", "W", "W", "W", "W", "W", "W", "W", "W", "W", "W", "W", "W", "W", "W", "W", "W", "W", "W", "W", "W", "W", "W", "W", "W", "W", "W", "W", "W", "W", "W"], "positions_A": [[1.586, 15.894, 18.449], [1.588, 17.757, 19.913], [1.588, 17.727, 16.664], [3.175, 18.706, 18.378], [3.176, 20.363, 20.079], [3.175, 20.626, 16.806], [1.589, 21.324, 18.571], [1.592, 23.1, 20.239], [1.592, 23.211, 17.13], [3.176, 24.072, 18.71], [3.176, 25.959, 20.187], [3.175, 25.818, 17.041], [1.588, 26.813, 18.571], [1.589, 28.703, 20.061], [1.588, 28.532, 16.802], [3.173, 29.547, 18.492], [3.173, 31.416, 20.028], [3.173, 31.396, 16.951], [1.586, 32.374, 18.487], [1.585, 34.234, 19.997], [1.586, 34.117, 16.733], [3.17, 35.101, 18.428], [3.172, 36.945, 19.997], [3.172, 36.969, 16.889], [-0.002, 18.72, 14.957], [-0.001, 15.666, 14.621], [-0.003, 12.499, 14.798], [-0.002, 9.414, 14.608], [-0.01, 6.358, 14.768], [-0.001, 3.203, 14.69], [0.002, -0.068, 14.672], [1.586, 17.292, 13.233], [1.588, 14.126, 13.232], [1.586, 11.002, 13.225], [1.586, 7.845, 13.214], [1.589, 4.724, 13.264], [1.588, 1.571, 13.237], [1.589, 20.4, 13.275], [0.0, 15.699, 11.581], [0.0, 12.559, 11.581], [0.0, 9.419, 11.581], [0.0, 6.28, 11.581], [0.0, 3.14, 11.581], [0.0, 21.978, 11.581], [0.0, 18.838, 11.581], [1.586, 14.129, 10.067], [1.586, 10.989, 10.067], [1.586, 7.849, 10.067], [1.586, 4.71, 10.067], [1.586, 1.57, 10.067], [1.586, 20.408, 10.067], [1.586, 17.269, 10.067], [0.0, 12.559, 8.389], [0.0, 9.419, 8.389], [0.0, 6.28, 8.389], [0.0, 3.14, 8.389], [0.0, 0.0, 8.389], [0.0, 18.838, 8.389], [0.0, 15.699, 8.389], [1.586, 10.989, 7.0], [1.586, 7.849, 7.0], [1.586, 4.71, 7.0], [1.586, 1.57, 7.0], [1.586, 20.408, 7.0], [1.586, 17.269, 7.0], [1.586, 14.129, 7.0]]}, "structure_after_dft": {"cell_A": [[3.172, 0.0, 0.0], [0.0, 21.978, 0.0], [0.0, 0.0, 27.239]], "symbols": ["Mo", "S", "S", "Mo", "S", "S", "Mo", "S", "S", "Mo", "S", "S", "Mo", "S", "S", "Mo", "S", "S", "Mo", "S", "S", "Mo", "S", "S", "W", "W", "W", "W", "W", "W", "W", "W", "W", "W", "W", "W", "W", "W", "W", "W", "W", "W", "W", "W", "W", "W", "W", "W", "W", "W", "W", "W", "W", "W", "W", "W", "W", "W", "W", "W", "W", "W", "W", "W", "W", "W"], "positions_A": [[1.586, 15.336, 18.244], [1.586, 17.186, 19.709], [1.586, 17.249, 16.307], [3.172, 18.101, 18.194], [3.172, 19.791, 19.899], [3.172, 20.113, 16.768], [1.586, 20.817, 18.434], [1.586, 22.594, 20.042], [1.586, 22.606, 16.812], [3.172, 23.512, 18.502], [3.172, 25.338, 20.075], [3.172, 25.368, 16.995], [1.586, 26.3, 18.542], [1.586, 28.183, 19.997], [1.586, 28.014, 16.784], [3.172, 29.042, 18.424], [3.172, 30.884, 20.006], [3.172, 30.932, 16.946], [1.586, 31.861, 18.482], [1.586, 33.727, 19.949], [1.586, 33.581, 16.703], [3.172, 34.557, 18.354], [3.172, 36.452, 19.807], [3.172, 36.339, 16.7], [0.0, 18.628, 14.877], [0.0, 15.765, 14.722], [-0.0, 12.464, 14.956], [-0.0, 9.406, 14.656], [0.0, 6.29, 14.864], [0.0, 3.16, 14.672], [0.0, 0.042, 14.803], [1.586, 17.268, 13.186], [1.586, 14.125, 13.288], [1.586, 10.995, 13.267], [1.586, 7.858, 13.276], [1.586, 4.719, 13.288], [1.586, 1.572, 13.271], [1.586, 20.405, 13.316], [0.0, 15.699, 11.655], [0.0, 12.559, 11.655], [0.0, 9.419, 11.655], [0.0, 6.28, 11.655], [0.0, 3.14, 11.655], [0.0, 21.978, 11.655], [0.0, 18.838, 11.655], [1.586, 14.129, 10.124], [1.586, 10.989, 10.124], [1.586, 7.849, 10.124], [1.586, 4.71, 10.124], [1.586, 1.57, 10.124], [1.586, 20.408, 10.124], [1.586, 17.269, 10.124], [0.0, 12.559, 8.486], [0.0, 9.419, 8.486], [0.0, 6.28, 8.486], [0.0, 3.14, 8.486], [0.0, 0.0, 8.486], [0.0, 18.838, 8.486], [0.0, 15.699, 8.486], [1.586, 10.989, 7.092], [1.586, 7.849, 7.092], [1.586, 4.71, 7.092], [1.586, 1.57, 7.092], [1.586, 20.408, 7.092], [1.586, 17.269, 7.092], [1.586, 14.129, 7.092]]}}, {"contact_thickness": "7 planes", "contact_strains": [0.0035, -0.0068], "area_A2": 69.72, "weight": 0.5, "values": {"electron_barrier_eV": 0.771, "hole_barrier_eV": 1.307, "work_function_of_slab_underside_eV": 4.194, "vacuum_level_change_on_adding_sheet_eV": 0.648, "rigid_work_of_separation_J_per_m2": 2.651, "spacing_between_outer_planes_A": 1.969}, "largest_force_eV_per_A": 0.032, "structure_from_learned_potential": {"cell_A": [[3.172, 0.0, 0.0], [0.0, 21.978, 0.0], [0.0, 0.0, 28.775]], "symbols": ["Mo", "S", "S", "Mo", "S", "S", "Mo", "S", "S", "Mo", "S", "S", "Mo", "S", "S", "Mo", "S", "S", "Mo", "S", "S", "Mo", "S", "S", "W", "W", "W", "W", "W", "W", "W", "W", "W", "W", "W", "W", "W", "W", "W", "W", "W", "W", "W", "W", "W", "W", "W", "W", "W", "W", "W", "W", "W", "W", "W", "W", "W", "W", "W", "W", "W", "W", "W", "W", "W", "W", "W", "W", "W", "W", "W", "W", "W"], "positions_A": [[1.587, 7.738, 20.149], [1.591, 9.613, 21.645], [1.587, 9.459, 18.366], [3.176, 10.454, 20.074], [3.176, 12.318, 21.624], [3.176, 12.305, 18.542], [1.59, 13.272, 20.081], [1.586, 15.144, 21.572], [1.587, 14.976, 18.305], [3.171, 15.968, 19.976], [3.17, 17.867, 21.46], [3.17, 17.76, 18.314], [1.584, 18.714, 19.88], [1.583, 20.597, 21.315], [1.581, 20.606, 18.022], [3.169, 21.578, 19.815], [3.168, 23.192, 21.564], [3.167, 23.56, 18.318], [1.581, 24.198, 20.09], [1.585, 25.959, 21.775], [1.584, 26.1, 18.66], [3.17, 26.949, 20.258], [3.174, 28.83, 21.749], [3.174, 28.726, 18.623], [0.001, 18.877, 16.221], [-0.004, 15.64, 16.474], [-0.001, 12.527, 16.204], [-0.007, 9.444, 16.357], [-0.0, 6.311, 16.256], [0.0, 3.082, 16.274], [-0.005, -0.139, 16.505], [1.589, 17.278, 14.821], [1.587, 14.149, 14.816], [1.587, 10.982, 14.79], [1.589, 7.858, 14.822], [1.588, 4.705, 14.804], [1.587, 1.569, 14.836], [1.587, 20.435, 14.761], [0.0, 15.699, 13.191], [0.0, 12.559, 13.191], [0.0, 9.419, 13.191], [0.0, 6.28, 13.191], [0.0, 3.14, 13.191], [0.0, 21.978, 13.191], [0.0, 18.838, 13.191], [1.586, 14.129, 11.613], [1.586, 10.989, 11.613], [1.586, 7.849, 11.613], [1.586, 4.71, 11.613], [1.586, 1.57, 11.613], [1.586, 20.408, 11.613], [1.586, 17.269, 11.613], [0.0, 12.559, 10.054], [0.0, 9.419, 10.054], [0.0, 6.28, 10.054], [0.0, 3.14, 10.054], [0.0, 0.0, 10.054], [0.0, 18.838, 10.054], [0.0, 15.699, 10.054], [1.586, 10.989, 8.403], [1.586, 7.849, 8.403], [1.586, 4.71, 8.403], [1.586, 1.57, 8.403], [1.586, 20.408, 8.403], [1.586, 17.269, 8.403], [1.586, 14.129, 8.403], [0.0, 9.419, 7.0], [0.0, 6.28, 7.0], [0.0, 3.14, 7.0], [0.0, 21.978, 7.0], [0.0, 18.838, 7.0], [0.0, 15.699, 7.0], [0.0, 12.559, 7.0]]}, "structure_after_dft": {"cell_A": [[3.172, 0.0, 0.0], [0.0, 21.978, 0.0], [0.0, 0.0, 28.775]], "symbols": ["Mo", "S", "S", "Mo", "S", "S", "Mo", "S", "S", "Mo", "S", "S", "Mo", "S", "S", "Mo", "S", "S", "Mo", "S", "S", "Mo", "S", "S", "W", "W", "W", "W", "W", "W", "W", "W", "W", "W", "W", "W", "W", "W", "W", "W", "W", "W", "W", "W", "W", "W", "W", "W", "W", "W", "W", "W", "W", "W", "W", "W", "W", "W", "W", "W", "W", "W", "W", "W", "W", "W", "W", "W", "W", "W", "W", "W", "W"], "positions_A": [[1.586, 7.496, 20.118], [1.586, 9.369, 21.589], [1.586, 9.226, 18.369], [3.172, 10.235, 20.021], [3.172, 12.076, 21.6], [3.172, 12.111, 18.532], [1.586, 13.046, 20.069], [1.586, 14.92, 21.52], [1.586, 14.742, 18.262], [3.172, 15.733, 19.917], [3.172, 17.638, 21.362], [3.172, 17.508, 18.255], [1.586, 18.489, 19.797], [1.586, 20.349, 21.25], [1.586, 20.416, 17.874], [3.172, 21.275, 19.735], [3.172, 22.959, 21.446], [3.172, 23.297, 18.31], [1.586, 23.99, 19.986], [1.586, 25.754, 21.614], [1.587, 25.805, 18.385], [3.173, 26.689, 20.084], [3.172, 28.512, 21.655], [3.172, 28.545, 18.566], [0.0, 18.924, 16.28], [-0.0, 15.603, 16.499], [-0.0, 12.546, 16.234], [0.0, 9.432, 16.393], [0.0, 6.292, 16.247], [-0.0, 3.201, 16.357], [-0.0, -0.212, 16.439], [1.586, 17.266, 14.837], [1.586, 14.131, 14.815], [1.586, 10.992, 14.825], [1.586, 7.858, 14.838], [1.586, 4.716, 14.812], [1.586, 1.573, 14.866], [1.586, 20.414, 14.731], [0.0, 15.699, 13.222], [0.0, 12.559, 13.222], [0.0, 9.419, 13.222], [0.0, 6.28, 13.222], [0.0, 3.14, 13.222], [0.0, 21.978, 13.222], [0.0, 18.838, 13.222], [1.586, 14.129, 11.654], [1.586, 10.989, 11.654], [1.586, 7.849, 11.654], [1.586, 4.71, 11.654], [1.586, 1.57, 11.654], [1.586, 20.408, 11.654], [1.586, 17.269, 11.654], [0.0, 12.559, 10.086], [0.0, 9.419, 10.086], [0.0, 6.28, 10.086], [0.0, 3.14, 10.086], [0.0, 0.0, 10.086], [0.0, 18.838, 10.086], [0.0, 15.699, 10.086], [1.586, 10.989, 8.467], [1.586, 7.849, 8.467], [1.586, 4.71, 8.467], [1.586, 1.57, 8.467], [1.586, 20.408, 8.467], [1.586, 17.269, 8.467], [1.586, 14.129, 8.467], [0.0, 9.419, 7.063], [0.0, 6.28, 7.063], [0.0, 3.14, 7.063], [0.0, 21.978, 7.063], [0.0, 18.838, 7.063], [0.0, 15.699, 7.063], [0.0, 12.559, 7.063]]}}], "notes_on_the_results": {"notes": ["in the first cell, the atoms of the sheet's lowest plane differ in height by 0.7 Å, so the barriers are means over unlike places", "in the second cell, the atoms of the sheet's lowest plane differ in height by 0.7 Å, so the barriers are means over unlike places", "a bond in the sheet has changed by over 10%, so the barriers only say where the free sheet's edges would lie"]}, "run_times": ["starting structure from the learned potential PET-MAD, 2 runs (66 to 73 atoms): 33 to 40 s each on 16 vCPUs (Intel Xeon).", "r²SCAN+rVV10 relaxation in our DFT code, 2 runs (66 to 73 atoms): 1,661 to 4,240 s each on 16 vCPUs (AMD EPYC, Intel Xeon).", "r²SCAN+rVV10 single point in our DFT code (66 atoms): 161 s on 16 vCPUs (Intel Xeon).", "r²SCAN+rVV10 single points on the whole and its two parts in our DFT code, 2 runs (66 to 73 atoms): 256 to 412 s each on 16 vCPUs (AMD EPYC).", "r²SCAN+rVV10 single point in our DFT code (73 atoms): 180 s on 60 vCPUs (AMD EPYC)."]}